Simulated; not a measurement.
{"formula": "Ti6CoN", "space_group": "P-1", "property": "relaxed structure and formation energy", "method": {"name": "r²SCAN", "program": "dft", "known_error": "On magnetic metals in our tests, it missed measured formation enthalpies by 0.08 eV per atom and volumes by 2% on average. Its competing phases and elements may have used any of our builds. Put on one zero, their energies agreed within 0.13 meV per atom in nine of ten, but about one magnetic run in fifty ended in another state."}, "notes": ["A learned potential took the relaxation's first steps, and DFT finished it. No distortion of lower symmetry was looked for, except any that an order of spins or orbitals brings, so the crystal may be unstable against one.", "The hull is built from a list of measured and predicted phases of these elements, in the same method. Most of those were relaxed by a learned potential and then loosely by DFT, which in a few left the potential's cell as it was.", "In our tests the cohesive energies of 22 transition metals missed by 0.4 eV per atom on average, and a compound carries its elements' errors in proportion.", "The states at the Fermi level are averaged over about 0.1 eV.", "A label such as Ti1 counts that element's sites, in the structure's order.", "Our list of phases has no other structure of this formula, so none was compared.", "r²SCAN can give a metal moments that are too large, or that the real one lacks, and can choose the wrong order."], "caution": "Some of these results are doubtful; see the notes after them.", "structure": {"cell": {"a": 4.636, "b": 5.186, "c": 5.309, "alpha": 97.49, "beta": 112.77, "gamma": 91.12}, "sites": [["Ti", "2i", 0.1066, 0.632, 0.2395], ["Ti", "2i", 0.2578, 0.174, 0.5212], ["Ti", "2i", 0.4376, 0.7142, 0.8411], ["Co", "1a", 0, 0, 0], ["N", "1h", 0.5, 0.5, 0.5]], "relaxed_in": "r²SCAN", "before_relaxation": {"source": "a calculated one from the Alexandria database", "space_group": "P-1", "cell": {"a": 4.655, "b": 5.195, "c": 5.318, "alpha": 97.16, "beta": 113.38, "gamma": 91.08}, "sites": [["Ti", "2i", 0.0994, 0.6311, 0.2383], ["Ti", "2i", 0.2594, 0.1721, 0.5198], ["Ti", "2i", 0.4365, 0.7098, 0.8414], ["Co", "1a", 0, 0, 0], ["N", "1h", 0.5, 0.5, 0.5]]}}, "values": {"formation_energy_eV_per_atom": -0.561, "energy_above_hull_meV_per_atom": 87, "cohesive_energy_eV_per_atom": 5.26, "band_gap_eV": 0.0, "states_at_fermi_level_per_eV_per_atom": 0.67, "unenhanced_sommerfeld_coefficient_mJ_per_K2_per_mol_of_atoms": 1.57, "density_g_per_cm3": 5.14, "volume_Å3_per_atom": 14.54, "magnetic_order": "antiferromagnetic", "kind_of_order_is_decided_in_this_method": false, "net_moment_μB_per_formula_unit": 0.0, "dimensions_of_bonding": 3, "is_polar": false, "nearest_neighbours_Å": {"Ti–N": 2.01, "Ti–Co": 2.38}, "neighbours": {"Ti1": "1 N at 2.01 Å, 1 Co at 2.38 Å and 10 Ti at 2.53 to 3.12 Å", "Ti2": "1 N at 2.05 Å, 1 Co at 2.58 Å and 11 Ti at 2.62 to 3.16 Å", "Ti3": "1 N at 2.12 Å, 2 Co at 2.74 and 2.85 Å and 12 Ti at 2.90 to 3.16 Å", "Co": "8 Ti at 2.38 to 2.85 Å [cube]", "N": "6 Ti (2 at 2.01, 2 at 2.05 and 2 at 2.12 Å) [NTi₆ octahedron]"}, "lowest_mixture_of_other_formulas": [{"formula": "Ti2N", "space_group": "P4_2/mnm", "share_of_atoms": 0.375, "formation_energy_eV_per_atom": -1.458, "structure_is_from": "the Materials Project"}, {"formula": "Ti", "share_of_atoms": 0.375}, {"formula": "TiCo", "space_group": "Pm-3m", "share_of_atoms": 0.25, "formation_energy_eV_per_atom": -0.408, "structure_is_from": "the Materials Project"}], "energy_above_that_mixture_meV_per_atom": 87}, "notes_on_the_results": {"notes": ["The formation energy is relative to ω-Ti (lower in r²SCAN than its usual form), ferromagnetic fcc Co (lower in r²SCAN than its usual form) and N₂ molecules.", "The magnetic order is undecided, since the lowest states are too close to rank with confidence."]}, "run_times": {"relaxation_and_ground_state": ["The learned potential PET-OMat, first guess at the structure, which DFT may not use (8 atoms): 13 s on 4 vCPUs (AMD EPYC).", "r²SCAN single point, 2 runs (8 atoms): 21 s (100 k-points, spin-polarised) and 22 s (336 k-points, light settings) on 4 vCPUs (AMD EPYC).", "r²SCAN single point, 17 runs (spin-polarised): from 12 s (8 atoms, 336 k-points, light settings) to 61 s (32 atoms, 96 k-points, light settings) on 16 vCPUs (AMD EPYC), summing to 8.2 min.", "r²SCAN relaxation, 2 runs (spin-polarised, 7 steps): 40 s (8 atoms, 336 k-points) and 41 s (16 atoms, 168 k-points) on 16 vCPUs (AMD EPYC).", "r²SCAN single point with band energies (16 atoms, 432 k-points, bands at 502 k-points, spin-polarised): 1.8 min on 16 vCPUs (AMD EPYC).", "Together these used 3.1 vCPU-hours."]}}